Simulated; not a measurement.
{"formula": "NaPTeO5", "space_group": "P-1", "property": "surface energy and band edges", "of": {"face": "(0 0 1)", "termination": "O, with Na at 0.62 Å beneath it as cut"}, "method": {"name": "r²SCAN on a slab, with HSE06 for the band edges that are marked so", "program": "dft", "known_error": "In our tests on ten faces, ionisation energies were on average 0.4 eV off in HSE06 and 0.8 in r²SCAN, and up to 1.1 and 1.7 too low (MgO), and seven faces' affinities 0.3 and 0.4 eV off on average, and up to 0.9 and 1.2; the surface energy is untested."}, "notes": ["The band edges are the crystal's own, and leave out the face's states in the gap.", "The cut breaks 17.3 Na–O (2.42 to 2.97 Å) and 5.8 Te–O (2.08 Å) bonds per nm², for the two new faces together.", "The slab is bare and stoichiometric. A learned potential (PET-OMat) chose its cut and starting positions, from which r²SCAN relaxed it, with its middle held. A reconstruction may have been missed.", "The values leave out spin–orbit coupling.", "The remaining notes are on the crystal's structure and ground state.", "The gap in r²SCAN is typically 20 to 30% too narrow, by our tests."], "values": {"surface_energy_J_per_m2": 0.52, "ionisation_energy_eV": 7.1, "electron_affinity_eV": 2.82, "ionisation_energy_hse06_eV": 7.69, "electron_affinity_hse06_eV": 2.6, "gap_at_face_eV": 3.95, "empty_surface_states_below_conduction_bottom_eV": 0.33, "tensile_surface_stress_averaged_over_directions_N_per_m": -0.2, "outer_atoms_move_out_from_slab_middle_A": {"O": 0.18}}, "structure": {"cell": {"a": 5.637, "b": 6.529, "c": 6.834, "alpha": 103.14, "beta": 106.66, "gamma": 109.38}, "sites": [["Na", "2i", 0.1738, 0.3567, 0.1219], ["P", "2i", 0.1777, 0.3633, 0.6748], ["Te", "2i", 0.3804, 0.9443, 0.7448], ["O", "2i", 0.0396, 0.6419, 0.2397], ["O", "2i", 0.0508, 0.2121, 0.4253], ["O", "2i", 0.2612, 0.9326, 0.9795], ["O", "2i", 0.3739, 0.6099, 0.7012], ["O", "2i", 0.3769, 0.2755, 0.8015]], "relaxed_in": "r²SCAN", "starting_structure": "a calculated one from the Open Quantum Materials Database", "slab": {"atoms": 48, "thickness_A": 18.3, "surface_cell": {"a": 5.64, "b": 6.53, "gamma": 109.4}}}, "ground_state": {"method": "r²SCAN", "program": "dft", "energy_above_hull_meV_per_atom": 0, "magnetic_order": "none"}, "run_times": {"this_property": ["The learned potential PET-OMat, first guess at the structure, which DFT may not use (16 atoms): 12 s on 4 vCPUs (AMD EPYC).", "The learned potential PET-OMat, screening and relaxations of candidate slabs, 3 runs (at most 128 atoms): from 2.0 min (1 face) to 14 min (16 faces) on 16 vCPUs (AMD EPYC), summing to 18 min.", "r²SCAN relaxation in a fixed cell, 8 runs (9 k-points, cell with vacuum): from 19 s (32 atoms, 9 steps) to 44 s (80 atoms, 6 steps) on 16 vCPUs (AMD EPYC), summing to 4.2 min.", "r²SCAN single point, 8 runs (cell with vacuum): from 13 s (32 atoms, 16 k-points) to 33 s (80 atoms, 12 k-points) on 16 vCPUs (AMD EPYC), summing to 3.4 min.", "r²SCAN single point, 7 runs: from 12 s (16 atoms, 60 k-points) to 29 s (48 atoms, 4 k-points, cell with vacuum) on 4 vCPUs (AMD EPYC), summing to 2.3 min.", "r²SCAN single point with band energies, 4 runs (cell with vacuum): from 42 s (48 atoms, 16 k-points, bands at 29 k-points) to 67 s (80 atoms, 12 k-points, bands at 20 k-points) on 16 vCPUs (AMD EPYC), summing to 4.0 min.", "r²SCAN single point with band energies, 2 runs (16 atoms, 36 k-points, bands at 1 k-point): 10 to 11 s each on 4 vCPUs (AMD EPYC).", "HSE06 single point with band energies (16 atoms, 36 k-points, bands at 5 k-points): 17 s on 16 vCPUs (AMD EPYC).", "HSE06 single point, 4 runs (cell with vacuum): from 31 s (32 atoms, 6 k-points) to 43 s (48 atoms, 4 k-points) on 16 vCPUs (AMD EPYC), summing to 2.6 min.", "Together these used 8.8 vCPU-hours.", "These runs were for 4 cuts of its faces together."]}}